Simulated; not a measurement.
{"formula": "PuIn", "space_group": "P4/mmm", "property": "altermagnetism and spin splitting", "method": {"name": "r²SCAN", "program": "dft", "known_error": "Its classing of a given order agreed with a second analysis for all 137 antiferromagnets in our tests, so it is as sure as the calculated order and structure."}, "notes": ["These values belong to the calculated collinear order, which may well not be the real one, and another order would have others.", "The values leave out spin–orbit coupling.", "The remaining notes are on the crystal's structure and ground state.", "A partly filled 5f shell has several states in r²SCAN, and a calculation can end in one that is up to 0.1 eV per atom above the lowest, with another gap and another ranking of the magnetic orders. In our tests, r²SCAN's volumes for metals with moments on plutonium ran from 6% too small to 10% too large.", "The moments on plutonium are the spins alone, without the orbital moment, which opposes the spin and is usually as large or larger. The real moments on plutonium, and their order, may be quite different, and in many such metals they vanish. With five 5f electrons plutonium's real moment is about 1 μB at most, and with six it is zero, so a larger spin here doesn't mean a larger real moment.", "DFT can miss strong correlation in the 5f bands of plutonium, so the real states at the Fermi level may be quite different.", "r²SCAN can give a metal moments that are too large, or that the real one lacks, and can choose the wrong order."], "values": {"is_altermagnet": false, "largest_spin_moment_within_a_sphere_μB": 5.4}, "structure": {"cell": {"a": 3.256, "c": 4.898}, "sites": [["Pu", "1a", 0, 0, 0], ["In", "1d", 0.5, 0.5, 0.5]], "relaxed_in": "r²SCAN", "starting_structure": "a calculated one from the Materials Project"}, "ground_state": {"method": "r²SCAN", "program": "dft", "energy_above_hull_meV_per_atom": 5, "magnetic_order": "antiferromagnetic"}, "notes_on_the_results": {"notes": ["In the calculated order, spins are parallel out to 4.61 Å, and opposed in all of the Pu–Pu pairs at 4.90 Å and in all at 5.88 Å. The real crystal's pattern can be another.", "It isn't an altermagnet, since a translation takes one spin's atoms to the other's, which makes the two spins' bands the same at every k-point. None of the orders that were searched is one."]}}